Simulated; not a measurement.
{"formula": "Sr3Ir2Ge4", "space_group": "C2/m", "property": "electric field gradients and quadrupole couplings", "method": {"name": "r²SCAN", "program": "dft", "known_error": "These runs use's own PAW data, which differ from the ground state's."}, "notes": ["The gradients are for atoms at rest. Vzz is the tensor's principal value of largest size. A coupling is the size of eQVzz/h, for the isotope's tabulated quadrupole moment Q (Stone, IAEA, INDC(NDS)-0833, 2021). A site's number counts its element's sites in the structure's order.", "Spin–orbit coupling is left out, which can move the gradients at and beside Ir. In our tests it moved some heavy elements' by next to nothing, and Bi's in Bi₂Se₃ by over half."], "caution": "Some of these results are doubtful; see the notes after them.", "values": {"sites": {"Sr1": {"Vzz_1e21_V_per_m2": -5.26, "asymmetry": 0.53, "isotope": "87Sr", "quadrupole_coupling_size_MHz": 38.8, "highest_NQR_line_MHz": 6.31}, "Sr2": {"Vzz_1e21_V_per_m2": -4.83, "asymmetry": 0.46, "isotope": "87Sr", "quadrupole_coupling_size_MHz": 35.6, "highest_NQR_line_MHz": 5.84}, "Ir": {"Vzz_1e21_V_per_m2": -23.2, "asymmetry": 0.48, "Vzz_axis": "towards a neighbouring Ge", "isotope": "191Ir", "quadrupole_coupling_size_MHz": 458, "highest_NQR_line_MHz": 238}, "Ge1": {"Vzz_1e21_V_per_m2": -12.6, "asymmetry": 0.13, "isotope": "73Ge", "quadrupole_coupling_size_MHz": 59.8, "highest_NQR_line_MHz": 9.95}, "Ge2": {"Vzz_1e21_V_per_m2": -8.23, "asymmetry": 0.74, "isotope": "73Ge", "quadrupole_coupling_size_MHz": 39.0, "highest_NQR_line_MHz": 6.2}}}, "structure": {"cell": {"a": 12.059, "b": 4.093, "c": 8.986, "beta": 97.14}, "sites": [["Sr", "2a", 0, 0, 0], ["Sr", "4i", 0.3355, 0, 0.3429], ["Ir", "4i", 0.387, 0, 0.7239], ["Ge", "4i", 0.0581, 0, 0.3769], ["Ge", "4i", 0.2743, 0, 0.9281]], "relaxed_in": "r²SCAN", "starting_structure": "a calculated one from the Alexandria database"}, "ground_state": {"method": "r²SCAN", "program": "dft", "energy_above_hull_meV_per_atom": 76, "magnetic_order": "none"}, "notes_on_the_results": {"notes": ["By Löwdin's projections in the DFT code, Ir's d orbitals hold 8.16 electrons, and dxy + dx²−y² − (dxz + dyz)/2 − dz² is +0.11, with z along the axis of Vzz. These counts move charge from anions to cations, so they compare only between sites with like neighbours, and to about 0.03 electron. A positive imbalance makes Vzz more positive, but uneven p orbitals, which aren't counted, often outweigh it.", "The gradient at Ir is less sure than the known error says.", "At Sr1, Sr2, Ge1 and Ge2, a coarser mesh of k-points may change the gradient by up to a quarter, or by 0.04 × 10²¹ V/m² where it is small."]}, "run_times": {"this_property": ["r²SCAN single point with electric field gradients (9 atoms, 1,920 k-points): 1.7 min on 16 vCPUs (Intel Xeon).", "r²SCAN single point with electric field gradients on a coarser k-mesh as a check (9 atoms, 960 k-points): 2.9 min on 4 vCPUs (Intel Xeon).", "r²SCAN single point (9 atoms, 432 k-points): 16 s on 16 vCPUs (Intel Xeon).", "Together these used 43 vCPU-minutes."]}}